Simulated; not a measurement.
{"formula": "NiIrCu14", "space_group": "Amm2", "property": "relaxed structure and formation energy", "method": {"name": "r²SCAN", "program": "dft", "known_error": "On magnetic metals in our tests, it missed measured formation enthalpies by 0.08 eV per atom and volumes by 2% on average. Its competing phases and elements may have used any of our builds. Put on one zero, their energies agreed within 0.13 meV per atom in nine of ten, but about one magnetic run in fifty ended in another state."}, "notes": ["A learned potential took the relaxation's first steps, and DFT finished it. No distortion of lower symmetry was looked for, except any that an order of spins or orbitals brings, so the crystal may be unstable against one.", "The values with spin–orbit coupling rest on a further run, with no atom moved and the spins started along c. All the others leave it out.", "The hull is built from a list of measured and predicted phases of these elements, in the same method. Most of those were relaxed by a learned potential and then loosely by DFT, which in a few left the potential's cell as it was.", "In our tests the cohesive energies of 22 transition metals missed by 0.4 eV per atom on average, and a compound carries its elements' errors in proportion.", "The states at the Fermi level are averaged over about 0.1 eV.", "A label such as Cu1 counts that element's sites, in the structure's order.", "The formation energy is relative to ferromagnetic fcc Ni, fcc Ir and fcc Cu.", "Our list of phases has no other structure of this formula, so none was compared."], "caution": "Some of these results are doubtful; see the notes after them.", "values": {"formation_energy_eV_per_atom": 0.03, "energy_above_hull_meV_per_atom": 33, "cohesive_energy_eV_per_atom": 4.11, "band_gap_eV": 0.0, "states_at_fermi_level_per_eV_per_atom": 0.47, "unenhanced_sommerfeld_coefficient_mJ_per_K2_per_mol_of_atoms": 1.11, "density_g_per_cm3": 10.2, "volume_Å3_per_atom": 11.6, "magnetic_order": "antiferromagnetic", "kind_of_order_is_decided_in_this_method": false, "net_moment_μB_per_formula_unit": 0.0, "formation_energy_with_spin_orbit_eV_per_atom": 0.028, "band_gap_with_spin_orbit_eV": 0.0, "states_at_fermi_level_with_spin_orbit_per_eV_per_atom": 0.47, "dimensions_of_bonding": 3, "is_polar": true, "nearest_neighbours_Å": {"Cu–Cu": 2.51, "Ni–Cu": 2.52, "Ir–Cu": 2.54}, "neighbours": {"Ni": "10 Cu (2 at 2.52, 6 at 2.55 and 2 at 2.56 Å) and 2 Ir at 2.54 Å [anticuboctahedron]", "Ir": "10 Cu (4 at 2.54, 4 at 2.56 and 2 at 2.57 Å) and 2 Ni at 2.54 Å [anticuboctahedron]", "Cu1, Cu2 and Cu6": "12 Cu at 2.51 to 2.55 Å [anticuboctahedron]", "Cu3": "11 Cu (2 at 2.53, 7 at 2.54 and 2 at 2.55 Å) and 1 Ni at 2.55 Å [cuboctahedron]", "Cu4": "11 Cu at 2.51 to 2.56 Å and 1 Ir at 2.57 Å [cuboctahedron]", "Cu5": "2 Ni at 2.52 and 2.56 Å, 8 Cu at 2.53 to 2.56 Å and 2 Ir at 2.54 Å [anticuboctahedron]", "Cu7": "10 Cu at 2.52 to 2.57 Å, 1 Ni at 2.55 Å and 1 Ir at 2.56 Å [cuboctahedron]"}, "lowest_mixture_of_other_formulas": [{"formula": "Cu", "share_of_atoms": 0.875}, {"formula": "NiIr", "space_group": "I4_1/amd", "share_of_atoms": 0.125, "formation_energy_eV_per_atom": -0.021, "structure_is_from": "Alexandria"}], "energy_above_that_mixture_meV_per_atom": 33}, "structure": {"cell": {"a": 8.299, "b": 5.082, "c": 8.803}, "sites": [["Ni", "2a", 0, 0, 0], ["Ir", "2a", 0, 0, 0.4978], ["Cu", "2b", 0.5, 0, 0.1645], ["Cu", "2b", 0.5, 0, 0.665], ["Cu", "4c", 0.2493, 0, 0.8313], ["Cu", "4c", 0.2537, 0, 0.3298], ["Cu", "4d", 0, 0.2488, 0.2475], ["Cu", "4e", 0.5, 0.2488, 0.9137], ["Cu", "8f", 0.2525, 0.2475, 0.081]], "relaxed_in": "r²SCAN", "before_relaxation": {"source": "a calculated one from the Alexandria database", "space_group": "Amm2", "cell": {"a": 8.381, "b": 5.175, "c": 8.902}, "sites": [["Ni", "2a", 0, 0, 0], ["Ir", "2a", 0, 0, 0.4976], ["Cu", "2b", 0.5, 0, 0.1632], ["Cu", "2b", 0.5, 0, 0.6637], ["Cu", "4c", 0.2489, 0, 0.8305], ["Cu", "4c", 0.2531, 0, 0.3292], ["Cu", "4d", 0, 0.2486, 0.2474], ["Cu", "4e", 0.5, 0.2488, 0.9125], ["Cu", "8f", 0.2518, 0.2474, 0.08]]}}, "notes_on_the_results": {"notes": ["The magnetic order is undecided, since the lowest states are too close to rank with confidence. Only some starts reach its moments, and DFT often gives such a metal moments that the real one lacks, so this one's may not be real."]}, "run_times": {"relaxation_and_ground_state": ["The learned potential PET-OMat, first guess at the structure, which DFT may not use (16 atoms): 15 s on 4 vCPUs (Intel Xeon).", "r²SCAN single point, 3 runs (16 atoms): from 40 s (180 k-points, light settings) to 51 s (48 k-points, spin-polarised) on 4 vCPUs (Intel Xeon), summing to 2.2 min.", "r²SCAN single point, 9 runs: from 23 s (16 atoms, 1,200 k-points) to 7.8 min (32 atoms, 648 k-points, spin-polarised) on 16 vCPUs, summing to 15 min.", "r²SCAN relaxation (16 atoms, 216 k-points, 6 steps): 12 s on 16 vCPUs (AMD EPYC).", "r²SCAN single point, 2 runs (32 atoms, 96 k-points, spin-polarised, light settings): 3.1 to 5.9 min each on 16 vCPUs (Intel Xeon).", "r²SCAN single point with band energies (32 atoms, 648 k-points, bands at 138 k-points, spin-polarised): 4.2 min on 16 vCPUs (AMD EPYC).", "r²SCAN single point with density of states, 2 runs (32 atoms, 60 k-points, 480-point k-mesh for the density of states, spin-polarised): 2.6 to 5.3 min each on 16 vCPUs (Intel Xeon).", "r²SCAN+SOC single point with density of states, 2 runs (32 atoms, 60 k-points, 480-point k-mesh for the density of states): 7.5 to 9.7 min each on 16 vCPUs (Intel Xeon).", "Together these used 14 vCPU-hours."]}}